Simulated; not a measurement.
{"formula": "RbK2UTe4", "space_group": "P2/m", "property": "magnetic ground state among collinear orders", "method": {"name": "r²SCAN+rVV10", "program": "dft", "known_error": "On compounds of Ce, Yb and the actinides in our tests, it told rightly whether a magnet has a net moment or is an antiferromagnet in 29 of 41, and gave moments to 30 of 43 that have no magnetic order. Its competing phases and elements may have used any of our builds. Put on one zero, their energies agreed within 0.13 meV per atom in nine of ten, but about one magnetic run in fifty ended in another state."}, "notes": ["The moments are spins alone, and a site's is that within a sphere whose radius is about 0.4 of its atom's shortest bond.", "A label such as Te2 counts that element's sites, in the structure's order.", "The values with spin–orbit coupling rest on a further run, with no atom moved and the spins started along c. All the others leave it out. A small change in an actinide's spin doesn't show that the coupling matters little.", "A partly filled 5f shell has several states in r²SCAN, and a calculation can end in one that is up to 0.1 eV per atom above the lowest, with another gap and another ranking of the magnetic orders.", "The moments on uranium are the spins alone, without the orbital moment, which opposes the spin and is usually as large or larger. The real moments on uranium, and their order, may be quite different, or they may vanish."], "caution": "Some of these results are doubtful; see the notes after them.", "structure": {"cell": {"a": 8.341, "b": 4.654, "c": 8.612, "beta": 108.21}, "sites": [["Rb", "1a", 0, 0, 0], ["K", "1e", 0.5, 0.5, 0], ["K", "1g", 0.5, 0, 0.5], ["U", "1f", 0, 0.5, 0.5], ["Te", "2m", 0.2086, 0, 0.7026], ["Te", "2n", 0.219, 0.5, 0.2936]], "relaxed_in": "r²SCAN+rVV10", "starting_structure": "a calculated one from the Alexandria database"}, "values": {"magnetic_order": "antiferromagnetic", "kind_of_order_is_decided_in_this_method": true, "net_moment_μB_per_formula_unit": 0.0, "site_moments_μB": {"U": [1.74, -1.74], "Te2": [0.11, -0.11]}, "with_spin_orbit": {"sizes_of_spin_moments_μB": {"U": 1.56}}, "without_it_on_the_same_k_points": {"sizes_of_spin_moments_μB": {"U": 1.74}}, "list_of_orders": [{"order": "the ground state's order (spins opposed in all of the U–U pairs at 4.67 Å, none at 8.34 Å and none at 8.60 Å)", "energy_meV_per_magnetic_atom": -18.7}, {"order": "spins opposed in all of the U–U pairs at 4.67 Å, none at 8.34 Å and all at 8.60 Å", "energy_meV_per_magnetic_atom": -17.0}, {"order": "spins opposed in all of the U–U pairs at 4.67 Å, all at 8.34 Å and none at 8.60 Å", "energy_meV_per_magnetic_atom": -16.2}, {"order": "spins opposed in all of the U–U pairs at 4.67 Å, all at 8.34 Å and all at 8.60 Å", "energy_meV_per_magnetic_atom": -14.1}, {"order": "parallel spins", "energy_meV_per_magnetic_atom": 0}]}, "ground_state": {"method": "r²SCAN+rVV10", "program": "dft", "energy_above_hull_meV_per_atom": 82}, "notes_on_the_results": {"notes": ["By their coarse meshes of k-points, the list's energies can be several meV off.", "Spins are opposed in all of the U–U pairs at 4.65 Å. The spins form alternating (010) layers, 4.7 Å apart.", "This is the lowest state found from nine collinear starts. The list's distances and energies, per U, are from rougher runs with fewer k-points, on the structure relaxed from parallel spins. With the two compared states relaxed and with the full k-points, this state lies 19.4 meV per U below parallel spins. The list leaves out further states, from −5.2 up. In the list, the state at 0 is a metal.", "In r²SCAN+rVV10, a gap as narrow as this crystal's is often half the real one, or less."]}}